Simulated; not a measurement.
{"formula": "MnAlIrO6", "space_group": "P-31c", "property": "orbital make-up of the electronic states", "method": {"name": "r²SCAN+U (U = 1.7 eV on Mn), with Löwdin's projections of the states", "program": "our DFT code", "known_error": "In our tests on eleven compounds of Cr to Ni, VASP's U, which acts on other orbitals than our DFT code's, gave the d states 1 to 9 points more of the valence edge, in one made the lowest empty state another band's, and moved the d states' centre up by up to 0.4 eV and the anion's p down by up to 0.6 in the five where those were compared, while another choice of orbitals often changes a share by 10 to 60% of itself."}, "notes": ["Our DFT code projects the states on free atoms' orbitals, made orthogonal by Löwdin's method, and our own script averages over energy, so counts and shares are approximate.", "A shell's centre is the mean energy of the middle 80% of its filled states, over all its element's atoms, and its marks are the means around their 10% and 90% points. Its count includes its share of the bonds, so a formally empty shell has one too.", "What a shell has below the lowest energy that is counted, as in the 2s bands of N, O and F, is left out, so its count can be short.", "Energies are from the Fermi level, and states are counted down to −12 eV. A shell may have gaps between its marks, so its centre is a mean and needn't be a level. Weight in a distant band can pull a mark far out, and the centre too.", "The U lowers the filled states of the shell that it acts on and raises the empty ones, so these figures depend on its size.", "Densities of states are of both spins, and are converged to about 5%, except beside narrow peaks and in dips. Those at the Fermi level are averaged over about 0.1 eV, so beside a steep edge they take in its tail.", "The rest of the states lies in shells that aren't named, such as most elements' outer s, or in no orbital, as between the atoms. Most metals' empty p shells aren't projected on, so their neighbours' counts and shares take in part of that weight.", "These states are calculated without spin–orbit coupling, which would split Ir 5d.", "The remaining notes are on the crystal's structure and ground state.", "The magnetic orders were compared without spin–orbit coupling, which is strong on Ir, and can change which is lowest.", "r²SCAN+U can choose the wrong magnetic order, or give one to a crystal that really has none."], "caution": "The crystal's structure or ground state is in some doubt; see the notes after the results.", "values": {"filled_shells": {"Mn 3d": {"electrons_per_atom": 4.8, "centre_eV": -4.67, "lower_mark_eV": -7.0, "upper_mark_eV": -1.8}, "Al 3p": {"electrons_per_atom": 0.6, "centre_eV": -5.55, "lower_mark_eV": -7.6, "upper_mark_eV": -2.8}, "Ir 5d": {"electrons_per_atom": 6.3, "centre_eV": -4.57, "lower_mark_eV": -7.6, "upper_mark_eV": -0.6}, "O 2p": {"electrons_per_atom": 4.9, "centre_eV": -4.1, "lower_mark_eV": -7.3, "upper_mark_eV": -1.3}}, "states_at_the_fermi_level_per_eV_per_atom": 0.26, "mean_states_per_eV_per_atom_in_ranges_from_the_fermi_level": {"−1.5 to 0 eV": 0.41, "−0.3 to 0 eV": 0.39, "0 to 0.3 eV": 0.2, "0 to 1.5 eV": 0.26}, "shares_at_the_fermi_level_percent": {"O 2p": 51, "Ir 5d": 28, "Mn 3d": 17, "the rest": 4}, "states_at_the_fermi_level_per_eV_per_atom_of_its_element": {"Mn 3d": 0.39, "Al 3p": 0.006, "Ir 5d": 0.65, "O 2p": 0.19}}, "structure": {"cell": {"a": 4.855, "c": 8.414}, "sites": [["Mn", "2b", 0, 0, 0], ["Al", "2c", "1/3", "2/3", 0.25], ["Ir", "2d", "2/3", "1/3", 0.25], ["O", "12i", 0.0103, 0.3425, 0.1271]], "relaxed_in": "r²SCAN+U (U = 1.7 eV on Mn)", "starting_structure": "a calculated one from the Alexandria database"}, "ground_state": {"method": "r²SCAN+U", "program": "our DFT code", "energy_above_hull_meV_per_atom": 121, "magnetic_order": "ferrimagnetic"}, "notes_on_the_results": {"notes": ["Within 1.5 eV of the Fermi level the density of states, per eV and atom and averaged over about 0.1 eV, is highest (0.52) at −0.30 eV. Within 1.5 eV of the Fermi level it is lowest (0.16) at +0.25 eV.", "The remaining notes are on the crystal's structure and ground state.", "The electrons with a U may settle in several states, and this is the lowest that a search found in this cell.", "The crystal comes out as a metal with its U, which suits insulators: a U favours moments, and an order of charges or orbitals that would open a gap can be missed."]}, "run_times": {"this_property": ["Our DFT code, r²SCAN+U single point with density of states (18 atoms, 405 k-points, 2,048-point k-mesh for the density of states, spin-polarised): 51 s on 16 vCPUs (AMD EPYC)."]}}